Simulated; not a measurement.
{"formula": "W4MoO12", "space_group": "P1", "property": "electric field gradients and quadrupole couplings", "method": {"name": "r²SCAN+U (U = 3 eV on W and 2.7 eV on Mo)", "program": "dft", "known_error": "In our tests on 74 crystals, none a known magnet or with a U, 83 quadrupole couplings lay typically 10% from the measured ones, but small ones can be far off, and in four salts with nearly degenerate d orbitals Fe's Mössbauer splittings were mostly 1.6 to 3 times too large."}, "notes": ["The gradients are for atoms at rest. Vzz is the tensor's principal value of largest size. A coupling is the size of eQVzz/h, for the isotope's tabulated quadrupole moment Q (Stone, IAEA, INDC(NDS)-0833, 2021). A site's number counts its element's sites in the structure's order.", "Spin–orbit coupling is left out, which can move the gradients at and beside W. In our tests it moved some heavy elements' by next to nothing, and Bi's in Bi₂Se₃ by over half.", "The gradients are those of the magnetic state, whose order, uneven filling of the orbitals or slight distortion can give a site a gradient or an asymmetry that the structure's symmetry forbids. Where it makes a site's atoms differ, the largest is given. An NQR line leaves out the hyperfine field of that order, which would split it.", "The remaining notes are on the crystal's structure and ground state.", "The gap in r²SCAN+U may be too narrow, but a U on Mo or W can also open a gap in a crystal that is really a metal.", "The magnetic orders were compared without spin–orbit coupling, which is strong on W, and can change which is lowest.", "r²SCAN+U can choose the wrong magnetic order, or give one to a crystal that really has none.", "With a U, an order of the d orbitals can distort a crystal far more than it really does."], "caution": "Some of these results are doubtful; see the notes after them.", "values": {"sites": {"W1": {"Vzz_1e21_V_per_m2": -19.1, "asymmetry": 0.83}, "W2": {"Vzz_1e21_V_per_m2": -21.6, "asymmetry": 0.25}, "W3": {"Vzz_1e21_V_per_m2": -9.85, "asymmetry": 0.93}, "W4": {"Vzz_1e21_V_per_m2": -23.3, "asymmetry": 0.18}, "W5": {"Vzz_1e21_V_per_m2": -16.7, "asymmetry": 0.3}, "W6": {"Vzz_1e21_V_per_m2": -20.4, "asymmetry": 0.13}, "W7": {"Vzz_1e21_V_per_m2": -21.4, "asymmetry": 0.94}, "W8": {"Vzz_1e21_V_per_m2": -18.9, "asymmetry": 0.55}, "Mo1": {"Vzz_1e21_V_per_m2": 5.08, "asymmetry": 0.9, "isotope": "95Mo", "quadrupole_coupling_size_MHz": 2.7, "highest_NQR_line_MHz": 0.726}, "Mo2": {"Vzz_1e21_V_per_m2": -4.97, "asymmetry": 0.98, "isotope": "95Mo", "quadrupole_coupling_size_MHz": 2.64, "highest_NQR_line_MHz": 0.702}, "O1": {"Vzz_1e21_V_per_m2": -6.52, "asymmetry": 0.02, "Vzz_axis": "at 80° to its shortest bond (to W)", "isotope": "17O", "quadrupole_coupling_size_MHz": 4.04, "highest_NQR_line_MHz": 1.21}, "O2": {"Vzz_1e21_V_per_m2": -1.86, "asymmetry": 0.86, "Vzz_axis": "at 57° to its shortest bond (to W)", "isotope": "17O", "quadrupole_coupling_size_MHz": 1.15, "highest_NQR_line_MHz": 0.311}, "O3": {"Vzz_1e21_V_per_m2": -6.05, "asymmetry": 0.28, "Vzz_axis": "at 87° to its shortest bond (to W)", "isotope": "17O", "quadrupole_coupling_size_MHz": 3.75, "highest_NQR_line_MHz": 1.11}, "O4": {"Vzz_1e21_V_per_m2": 2.53, "asymmetry": 0.21, "Vzz_axis": "towards a neighbouring W", "isotope": "17O", "quadrupole_coupling_size_MHz": 1.56, "highest_NQR_line_MHz": 0.465}, "O5": {"Vzz_1e21_V_per_m2": -5.74, "asymmetry": 0.3, "Vzz_axis": "at 82° to its shortest bond (to W)", "isotope": "17O", "quadrupole_coupling_size_MHz": 3.55, "highest_NQR_line_MHz": 1.05}, "O6": {"Vzz_1e21_V_per_m2": -5.21, "asymmetry": 0.43, "Vzz_axis": "along c", "isotope": "17O", "quadrupole_coupling_size_MHz": 3.23, "highest_NQR_line_MHz": 0.935}, "O7": {"Vzz_1e21_V_per_m2": -5.44, "asymmetry": 0.44, "Vzz_axis": "at 80° to its shortest bond (to W)", "isotope": "17O", "quadrupole_coupling_size_MHz": 3.37, "highest_NQR_line_MHz": 0.977}, "O8": {"Vzz_1e21_V_per_m2": -5.68, "asymmetry": 0.31, "Vzz_axis": "at 85° to its shortest bond (to W)", "isotope": "17O", "quadrupole_coupling_size_MHz": 3.52, "highest_NQR_line_MHz": 1.04}, "O9": {"Vzz_1e21_V_per_m2": 1.87, "asymmetry": 0.89, "Vzz_axis": "towards a neighbouring W", "isotope": "17O", "quadrupole_coupling_size_MHz": 1.16, "highest_NQR_line_MHz": 0.312}, "O10": {"Vzz_1e21_V_per_m2": -5.76, "asymmetry": 0.29, "Vzz_axis": "at 77° to its shortest bond (to W)", "isotope": "17O", "quadrupole_coupling_size_MHz": 3.57, "highest_NQR_line_MHz": 1.05}, "O11": {"Vzz_1e21_V_per_m2": -1.8, "asymmetry": 0.82, "Vzz_axis": "at 57° to its shortest bond (to W)", "isotope": "17O", "quadrupole_coupling_size_MHz": 1.11, "highest_NQR_line_MHz": 0.304}, "O12": {"Vzz_1e21_V_per_m2": -6.31, "asymmetry": 0.01, "Vzz_axis": "at 77° to its shortest bond (to W)", "isotope": "17O", "quadrupole_coupling_size_MHz": 3.9, "highest_NQR_line_MHz": 1.17}, "O13": {"Vzz_1e21_V_per_m2": -4.92, "asymmetry": 0.49, "Vzz_axis": "at 77° to its shortest bond (to W)", "isotope": "17O", "quadrupole_coupling_size_MHz": 3.04, "highest_NQR_line_MHz": 0.875}, "O14": {"Vzz_1e21_V_per_m2": 1.66, "asymmetry": 0.92, "Vzz_axis": "at 30° to its shortest bond (to W)", "isotope": "17O", "quadrupole_coupling_size_MHz": 1.03, "highest_NQR_line_MHz": 0.275}, "O15": {"Vzz_1e21_V_per_m2": -5.77, "asymmetry": 0.31, "Vzz_axis": "at 80° to its shortest bond (to W)", "isotope": "17O", "quadrupole_coupling_size_MHz": 3.57, "highest_NQR_line_MHz": 1.05}, "O16": {"Vzz_1e21_V_per_m2": -1.69, "asymmetry": 0.8, "Vzz_axis": "at 62° to its shortest bond (to W)", "isotope": "17O", "quadrupole_coupling_size_MHz": 1.04, "highest_NQR_line_MHz": 0.286}, "O17": {"Vzz_1e21_V_per_m2": -6.06, "asymmetry": 0.24, "Vzz_axis": "at 81° to its shortest bond (to W)", "isotope": "17O", "quadrupole_coupling_size_MHz": 3.75, "highest_NQR_line_MHz": 1.11}, "O18": {"Vzz_1e21_V_per_m2": -5.75, "asymmetry": 0.18, "Vzz_axis": "along c", "isotope": "17O", "quadrupole_coupling_size_MHz": 3.56, "highest_NQR_line_MHz": 1.06}, "O19": {"Vzz_1e21_V_per_m2": -5.72, "asymmetry": 0.19, "Vzz_axis": "along c", "isotope": "17O", "quadrupole_coupling_size_MHz": 3.54, "highest_NQR_line_MHz": 1.05}, "O20": {"Vzz_1e21_V_per_m2": -6.03, "asymmetry": 0.23, "Vzz_axis": "at 77° to its shortest bond (to W)", "isotope": "17O", "quadrupole_coupling_size_MHz": 3.73, "highest_NQR_line_MHz": 1.11}, "O21": {"Vzz_1e21_V_per_m2": 1.74, "asymmetry": 0.93, "Vzz_axis": "at 23° to its shortest bond (to W)", "isotope": "17O", "quadrupole_coupling_size_MHz": 1.08, "highest_NQR_line_MHz": 0.288}, "O22": {"Vzz_1e21_V_per_m2": -5.49, "asymmetry": 0.37, "Vzz_axis": "at 80° to its shortest bond (to W)", "isotope": "17O", "quadrupole_coupling_size_MHz": 3.4, "highest_NQR_line_MHz": 0.993}, "O23": {"Vzz_1e21_V_per_m2": -1.66, "asymmetry": 0.85, "Vzz_axis": "at 55° to its shortest bond (to W)", "isotope": "17O", "quadrupole_coupling_size_MHz": 1.03, "highest_NQR_line_MHz": 0.278}, "O24": {"Vzz_1e21_V_per_m2": -4.71, "asymmetry": 0.44, "Vzz_axis": "at 82° to its shortest bond (to W)", "isotope": "17O", "quadrupole_coupling_size_MHz": 2.92, "highest_NQR_line_MHz": 0.845}}}, "structure": {"cell": {"a": 6.496, "b": 6.518, "c": 10.593, "alpha": 87.97, "beta": 87.74, "gamma": 71.73}, "sites": [["W", "1a", 0, 0, 0], ["W", "1a", 0.003, 0.0244, 0.4814], ["W", "1a", 0.2497, 0.2457, 0.7493], ["W", "1a", 0.2733, 0.2625, 0.2377], ["W", "1a", 0.4897, 0.5136, 0.5048], ["W", "1a", 0.5047, 0.5158, 0.9813], ["W", "1a", 0.7503, 0.7451, 0.2486], ["W", "1a", 0.7715, 0.763, 0.7377], ["Mo", "1a", 0.5021, 0.0166, 0.4929], ["Mo", "1a", 0.9977, 0.5012, 0.9987], ["O", "1a", 0.0303, 0.5322, 0.1941], ["O", "1a", 0.0434, 0.1699, 0.3406], ["O", "1a", 0.1429, 0.188, 0.0856], ["O", "1a", 0.1521, 0.0443, 0.8507], ["O", "1a", 0.1786, 0.1524, 0.5862], ["O", "1a", 0.2094, 0.7031, 0.0229], ["O", "1a", 0.295, 0.8073, 0.4662], ["O", "1a", 0.3248, 0.3578, 0.9062], ["O", "1a", 0.3472, 0.4654, 0.6467], ["O", "1a", 0.3584, 0.3303, 0.4051], ["O", "1a", 0.4667, 0.353, 0.1444], ["O", "1a", 0.4748, 0.9817, 0.2966], ["O", "1a", 0.5284, 0.0421, 0.7114], ["O", "1a", 0.5489, 0.6569, 0.8383], ["O", "1a", 0.6384, 0.6997, 0.5832], ["O", "1a", 0.6538, 0.553, 0.3452], ["O", "1a", 0.6811, 0.648, 0.0839], ["O", "1a", 0.7038, 0.2123, 0.5239], ["O", "1a", 0.8015, 0.3004, 0.9675], ["O", "1a", 0.8179, 0.8703, 0.4077], ["O", "1a", 0.8491, 0.9563, 0.1485], ["O", "1a", 0.863, 0.814, 0.9059], ["O", "1a", 0.9613, 0.8576, 0.6449], ["O", "1a", 0.9775, 0.4699, 0.7792]], "relaxed_in": "r²SCAN+U (U = 3 eV on W and 2.7 eV on Mo)", "starting_structure": "a calculated one from the Alexandria database"}, "ground_state": {"method": "r²SCAN+U", "program": "dft", "energy_above_hull_meV_per_atom": 127, "magnetic_order": "antiferromagnetic"}, "notes_on_the_results": {"notes": ["By Löwdin's projections, O1's p orbital along the axis of Vzz holds 1.75 electrons, and the two across it 1.61 each on average; O12's p orbital along the axis of Vzz holds 1.75 electrons, and the two across it 1.61 each on average; O17's p orbital along the axis of Vzz holds 1.74 electrons, and the two across it 1.61 each on average. These counts move charge from anions to cations, so they compare only between sites with like neighbours, and to about 0.03 electron. In our tests an imbalance of under 0.2 electron followed the gradient poorly.", "We haven't compared a gradient at W1, W2, W3, W4, W5, W6, W7 and W8 with measurement, so the known error doesn't cover it.", "Where the asymmetry is near 1, Vzz's sign and axis say little.", "The remaining notes are on the crystal's structure and ground state.", "The crystal's relaxation began in space group I4/mmm with 17 atoms in the primitive cell, and didn't keep that symmetry.", "Against the structure on which the magnetic orders were first compared, the lowest one's relaxation shifts atoms by up to 0.17 Å.", "The electrons with a U may settle in several states, and this is the lowest that a search found in this cell.", "A U works against bonds between atoms of Mo or W, and favours moments in their place: in our tests with r²SCAN, it removed the pairs of MoO₂'s measured structure, and took the real La₂Mo₂O₇ from 9 to 67 meV per atom above the hull. Here such atoms have moments and lie near enough to bond, so those moments, the structure and any gap may be false, and the crystal may seem more stable than it is."]}, "run_times": {"this_property": ["r²SCAN+U single point with electric field gradients (68 atoms, 48 k-points, spin-polarised): 4.9 min on 16 vCPUs (AMD EPYC).", "r²SCAN+U single point (68 atoms, 48 k-points, spin-polarised): 5.2 min on 16 vCPUs (AMD EPYC).", "Together these used 2.7 vCPU-hours."]}}